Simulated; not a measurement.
{"formula": "La3Ga3Al2SnO14", "space_group": "P321", "property": "band gap", "method": {"name": "HSE06, without phonons or spin–orbit coupling, but for the values that name the coupling", "program": "dft"}, "notes": ["The change that spin–orbit coupling makes to the gap is from HSE06 made self-consistent with it."], "structure": {"cell": {"a": 8.248, "c": 5.129}, "sites": [["La", "3e", 0.4299, 0, 0], ["Ga", "3f", 0.7525, 0, 0.5], ["Al", "2d", "1/3", "2/3", 0.4638], ["Sn", "1a", 0, 0, 0], ["O", "2d", "1/3", "2/3", 0.8024], ["O", "6g", 0.0857, 0.2286, 0.7603], ["O", "6g", 0.1529, 0.6877, 0.3126]], "relaxed_in": "r²SCAN", "starting_structure": "a calculated one from the Materials Project"}, "values": {"band_gap_eV": 5.54, "gap_type": "indirect", "valence_top_at": "A", "conduction_bottom_at": "Γ", "least_direct_gap_eV": 5.65, "least_direct_gap_at": "Γ", "band_gap_with_spin_orbit_eV": 5.51, "least_direct_gap_with_spin_orbit_eV": 5.65}, "ground_state": {"method": "r²SCAN", "program": "dft", "energy_above_hull_meV_per_atom": 17, "band_gap_eV": 4.49, "band_gap_with_spin_orbit_eV": 4.47, "magnetic_order": "none"}, "notes_on_the_results": {"on_the_method": {"known_error": "In our tests on crystals other than halides to which it gave 4 to 6 eV, HSE06 missed 14 measured band gaps by 0.4 eV on average, nearly always too narrow, and 28 edges of absorption by as much, either way."}}, "run_times": {"this_property": ["HSE06 single point with band energies, 2 runs (23 atoms): 23 s (16 k-points, bands at 1 k-point) and 33 s (36 k-points, bands at 4 k-points) on 16 vCPUs (AMD EPYC).", "HSE06+SOC single point with band energies (23 atoms, 16 k-points, bands at 1 k-point): 2.0 min on 32 vCPUs (AMD EPYC).", "Together these used 79 vCPU-minutes."]}}